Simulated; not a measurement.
{"step": "chain-C6* → CCCC* + C2*", "abbreviations": {"chain-C6": "a chain of bare carbon atoms, C6"}, "face": "TaSi₂(10-12)", "about": "Part of a survey of atoms and small clusters of C, B, Si and P, some with N or O, which a precursor or co-reactant might leave in the thermal atomic layer deposition of TaSi2 on itself. The slab was cut from the crystal at rev-vdW-DF2's lattice (a = 4.800, c = 6.586 Å), and is 7.6 Å thick, with its lowest 52% of atoms held and Si outermost. In rev-vdW-DF2 it had the lowest surface energy of 24 endings of 6 low-index faces that aren't polar, each in its smallest cell, at chemical potentials midway between those of the film's equilibria with its two neighbouring solids. In rev-vdW-DF2's tests of this slab with Cl, CO and an adatom, a finer k-mesh than the energies' moved an energy of adsorption by up to 0.009 eV (0.6%), a wider cell (where the site was the same) by 0.01 eV (0.7%), and more held layers by 0.06 eV (3.8%), where the percentages are of those energies' mean size.", "method": "Plane-wave PAW DFT in our DFT code. rev-vdW-DF2 made the structures and vibrations, from starts that learned potentials proposed, and r²SCAN+rVV10, optB88-vdW and RPBE are single points on those structures. optB88-vdW is close kin to rev-vdW-DF2, so their agreement shows little, and RPBE has no dispersion, so it binds large fragments too weakly. A star marks what is adsorbed. Each fragment is alone in its cell on a clean face, where a film that grows is crowded and rough. Energies are electronic, with no zero-point energy unless they say so. The slab is Ta27Si60, with its lowest 45 atoms held, in a cell of 1.53 nm² by 22.5 Å, with a dipole correction. Its k-mesh is 2×2 shifted for structures and 3×3 shifted for energies, which are extrapolated from a Gaussian smearing of 0.2 eV. Each energy had a search for lower electronic states. rev-vdW-DF2's also tested for a magnet, and the other methods have spin only where it found one. Wavenumbers are with the slab held still, so by the reduced mass the stretch of a bond to one of its atoms is too low, by up to about half where that atom is much the lighter. Reactants and products are each at their lowest found, and apart, from runs that aren't among those timed here. Atoms count as bonded within 1.22 times the sum of their covalent radii plus 0.1 Å, and hollows of different stacking aren't told apart.", "search": "The learned potential PET-MAD began 18 scans and 40 guesses with the bonds half made, and refined the lowest, which it also tried at 24 other places. Another learned potential climbed from 32 copies of the lowest tops. DFT tried 2 of the lowest paths, and a lower one may exist. Moves between sites and conformers are taken to be faster than the step. One calculator jumped between all these structures, which is the likely cause of any warning on its trajectory's energy.", "known_errors": ["Against 15 barriers of small molecules on Ru, Rh, Ir and NiAl, derived from measurements (three are those of functionals that match molecular beams, one of them RPBE), the mean absolute error was 0.41 eV (46% of the mean size) in rev-vdW-DF2, 0.50 (55%) in r²SCAN+rVV10, 0.35 (39%) in optB88-vdW and 0.16 (18%) in RPBE. On average rev-vdW-DF2 put the 7 from the gas 0.56 eV (77%) too low, the 5 splittings on the surface 0.29 eV (31%) too low and the 3 recombinations 0.28 eV (22%) too high. In rev-vdW-DF2, 29 differences between them of over 0.2 eV (0.87 on average) were 58% off, and 86% had the right sign. So rev-vdW-DF2 missed our pass mark (0.2 eV and 25%, with differences under 50% off and 85% right in sign). RPBE met it. Trends between faces are barely tested. No measured case had a halogen, a precursor or a large ligand, or was on Mo or a silicide.", "No measured case had B, Si, P, a bare cluster or a C–C scission, and the error in an energy of formation grows with each atom.", "A random 162 steps were searched again on PET-MAD alone, about three times as hard and from another seed. In rev-vdW-DF2 its top was over 0.1 eV lower (about 14% of a typical barrier) in 24, and that much higher in 11. Only 10 of the lower ones were converged saddles that lead to the products, and those were at most 0.5 eV lower.", "As a test of the program alone, VASP made r²SCAN+rVV10 single points on the same structures for 1099 steps of smaller fragments without spin. Its barriers differed from our DFT code's by a mean 0.004 eV (0.6% of their mean size), and by at most 0.03."], "outcome": "The top is a saddle that was converged on DFT's forces, with a negative curvature along its mode. DFT relaxations from its two sides gave the structures before and after it. Those could stop at 0.05 eV/Å, so either may be a shelf and no true minimum.", "top_above_the_reactants_eV": {"rev-vdW-DF2": 1.35, "r²SCAN+rVV10": 1.39, "optB88-vdW": 1.38, "RPBE": 1.32, "range": "0.07 eV, 5% of their mean size (0.04 eV without RPBE)"}, "reaction_energy_eV": {"rev-vdW-DF2": 0.09, "r²SCAN+rVV10": 0.0, "optB88-vdW": 0.06, "RPBE": 0.03, "range": "0.09 eV, of values near zero (0.09 eV without RPBE)", "signs": "too near zero to tell"}, "rates": {"about": "By transition-state theory, at kT/h over the highest in free energy of the top and the two sides, with no tunnelling, diffusion or count of equivalent paths. Where two fragments meet, a constant is per site, and is to be multiplied by both coverages. The adsorbate's atoms vibrate harmonically on a rigid slab, with imaginary modes and those under 50 cm⁻¹ raised to that, which understates the entropy of what is loosely bound.", "°C": [200, 300, 400], "forward": {"rev-vdW-DF2_zero_point_change_to_the_top_eV": -0.09, "rev-vdW-DF2_prefactor_over_the_top_at_300_°C_per_s": "2.0e+13", "log10_rate_constant_per_s": {"rev-vdW-DF2": [-0.2, 2.2, 4.0], "r²SCAN+rVV10": [-0.6, 1.9, 3.7], "optB88-vdW": [-0.5, 2.0, 3.7], "RPBE": [0.1, 2.5, 4.2], "range": [0.7, 0.6, 0.5], "range_without_RPBE": [0.4, 0.3, 0.3]}}, "backward": {"rev-vdW-DF2_zero_point_change_to_the_top_eV": -0.05, "rev-vdW-DF2_prefactor_over_the_top_at_300_°C_per_s": "1.4e+13", "log10_rate_constant_per_s": {"rev-vdW-DF2": [0.1, 2.5, 4.1], "r²SCAN+rVV10": [-1.2, 1.4, 3.2], "optB88-vdW": [-0.4, 2.0, 3.7], "RPBE": [-0.2, 2.2, 3.9], "range": [1.3, 1.1, 0.9], "range_without_RPBE": [1.3, 1.1, 0.9]}}}, "in_rev-vdW-DF2": {"apart": {"chain-C6*": "C to 1 Si and 2 Ta; C to 1 Si and 1 Ta (×4); C to 2 Si and 1 Ta", "C2*": "C to 1 Si and 2 Ta; C to 2 Si and 1 Ta", "CCCC*": "C to 2 Si and 1 Ta (×2); C to 1 Si and 1 Ta; C to 2 Ta"}, "along_the_path": {"before": {"eV_against_the_top_on_the_structures_mesh": -0.77, "parting_C2–C3_Å": 1.49, "bonded": "C to 1 Si and 2 Ta; C to 1 Si and 1 Ta (×4); C to 2 Si and 1 Ta"}, "top": {"eV_against_the_top_on_the_structures_mesh": 0.0, "parting_C2–C3_Å": 2.21, "bonded": "C to 1 Si and 2 Ta (×2); C to 1 Si and 1 Ta (×3); C to 2 Si and 1 Ta"}, "after": {"eV_against_the_top_on_the_structures_mesh": -0.54, "parting_C2–C3_Å": 3.17, "bonded": "C to 1 Si and 2 Ta (×3); C to 1 Si and 1 Ta (×2); C to 2 Si and 1 Ta"}}, "at_the_top": {"bonds_to_the_slab_Å": {"C1–Si(s)": [1.89], "C1–Ta(s)": [2.27, 2.29], "C2–Si(s)": [1.89], "C2–Ta(s)": [2.26], "C3–Si(s)": [2.12], "C3–Ta(s)": [2.16, 2.5], "C4–Si(s)": [1.93], "C4–Ta(s)": [2.31], "C5–Si(s)": [1.9], "C5–Ta(s)": [2.27], "C6–Si(s)": [1.87, 1.93], "C6–Ta(s)": [2.3]}, "own_bonds_Å": {"C1–C2": 1.37, "C3–C4": 1.43, "C4–C5": 1.46, "C5–C6": 1.46}, "bader_charge_e": -5.94, "bader_charges_e": {"C1": -1.17, "C2": -0.86, "C3": -0.85, "C4": -0.74, "C5": -0.77, "C6": -1.55}, "work_function_eV": {"clean": 4.94, "with_it": 4.87}, "d_band_centre_of_the_bonded_atoms_when_clean_eV": 0.6, "largest_move_of_a_slab_atom_Å": 0.47, "wavenumbers_cm-1": "240i 312 321 355 420 432 446 476 494 511 569 614 682 819 1029 1133 1206 1283", "structure_Å": "C1 0.00 0.00 0.57; C2 -1.30 0.39 0.72; C3 -1.63 2.48 0.08; C4 -2.78 3.26 0.36; C5 -4.08 2.62 0.54; C6 -4.22 1.19 0.27; Ta(s) -0.62 1.15 -1.29; Ta(s) 0.74 -1.74 -0.72; Si(s) 1.70 0.70 0.15; Si(s) -2.97 -0.18 0.06; Ta(s) -3.46 2.26 -1.61; Si(s) 0.09 3.62 -0.40; Si(s) -2.65 4.97 -0.55; Si(s) -5.79 3.40 0.20; Si(s) -6.00 0.97 -0.45"}}, "run_times": ["a search for a fragment's poses with the learned potential PET-MAD (93 atoms): 568 s on 16 vCPUs (AMD EPYC).", "a search for a step's saddles with the learned potential PET-MAD (93 atoms): 1,218 s on 16 vCPUs (AMD EPYC).", "rev-vdW-DF2 search for a saddle and its ends in our DFT code, with the learned potential PET-MAD choosing the steps (93 atoms): 839 s on 16 vCPUs (AMD EPYC).", "rev-vdW-DF2 relaxation of a slab in our DFT code (87 atoms): 36 s on 16 vCPUs (AMD EPYC).", "rev-vdW-DF2 single point on a slab in our DFT code, with a search for lower electronic states, 3 runs (87 to 93 atoms): 24 to 296 s each on 16 vCPUs (AMD EPYC).", "r²SCAN+rVV10 single point on a slab in our DFT code, with a search for lower electronic states, 2 runs (87 to 93 atoms): 109 to 162 s each on 16 vCPUs (AMD EPYC).", "optB88-vdW single point on a slab in our DFT code, with a search for lower electronic states, 2 runs (87 to 93 atoms): 45 to 68 s each on 16 vCPUs (AMD EPYC).", "RPBE single point on a slab in our DFT code, with a search for lower electronic states, 2 runs (87 to 93 atoms): 39 to 181 s each on 16 vCPUs (AMD EPYC, Intel Xeon).", "searches for saddles and their ends with a learned potential, and not DFT (93 atoms): 24 s on one shared H100.", "rev-vdW-DF2 force constants of an adsorbate by finite differences in our DFT code (93 atoms): 698 s on 16 vCPUs (AMD EPYC)."]}